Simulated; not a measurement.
{"formula": "CaAu3In2", "space_group": "P6/mmm", "property": "relaxed structure and formation energy", "method": {"name": "r²SCAN", "program": "our DFT code", "known_error": "On alloys and other crystals with few anions or none in our tests, it missed measured formation enthalpies by 0.05 eV per atom and volumes by 1.5% on average. Its competing phases and elements may have used any of our builds. Put on one zero, their energies agreed within 0.13 meV per atom in nine of ten, but about one magnetic run in fifty ended in another state."}, "notes": ["A learned potential took the relaxation's first steps, and DFT finished it. No distortion of lower symmetry was looked for, except any that an order of spins or orbitals brings, so the crystal may be unstable against one.", "The values with spin–orbit coupling rest on a further run, with no atom moved. All the others leave it out. In our tests on six compounds, our DFT code and VASP differed by 0.01 eV per atom on average in the coupling's effect on the formation energy.", "The hull is built from a list of measured and predicted phases of these elements, in the same method. Most of those were relaxed by a learned potential and then loosely by DFT, which in a few left the potential's cell as it was.", "In our tests the cohesive energies of 22 transition metals missed by 0.4 eV per atom on average, and a compound carries its elements' errors in proportion.", "The states at the Fermi level are averaged over about 0.1 eV.", "The formation energy is relative to fcc Ca, fcc Au and tetragonal In.", "Our list of phases has no other structure of this formula, so none was compared."], "values": {"formation_energy_eV_per_atom": -0.409, "energy_above_hull_meV_per_atom": 154, "cohesive_energy_eV_per_atom": 3.27, "band_gap_eV": 0.0, "states_at_fermi_level_per_eV_per_atom": 0.33, "unenhanced_sommerfeld_coefficient_mJ_per_K2_per_mol_of_atoms": 0.77, "density_g_per_cm3": 10.64, "volume_Å3_per_atom": 22.38, "magnetic_order": "none", "formation_energy_with_spin_orbit_eV_per_atom": -0.42, "band_gap_with_spin_orbit_eV": 0.0, "states_at_fermi_level_with_spin_orbit_per_eV_per_atom": 0.28, "dimensions_of_bonding": 3, "is_polar": false, "nearest_neighbours_Å": {"Au–In": 2.81, "Ca–In": 3.39}, "neighbours": {"Ca": "6 In at 3.39 Å and 12 Au at 3.70 Å", "Au": "4 In at 2.81 Å, 4 Au at 2.94 Å and 4 Ca at 3.70 Å [distorted icosahedron]", "In": "6 Au at 2.81 Å, 3 Ca at 3.39 Å and 3 In at 3.39 Å"}, "lowest_mixture_of_other_formulas": [{"formula": "Ca4Au10In3", "space_group": "Cmce", "share_of_atoms": 0.654, "formation_energy_eV_per_atom": -0.668, "structure_is_from": "the Materials Project"}, {"formula": "AuIn2", "space_group": "Fm-3m", "share_of_atoms": 0.288, "formation_energy_eV_per_atom": -0.312, "structure_is_from": "the Materials Project"}, {"formula": "Ca2Au3In4", "space_group": "Pnma", "share_of_atoms": 0.058, "formation_energy_eV_per_atom": -0.626, "structure_is_from": "the Materials Project"}], "energy_above_that_mixture_meV_per_atom": 154}, "structure": {"cell": {"a": 5.876, "c": 4.489}, "sites": [["Ca", "1a", 0, 0, 0], ["Au", "3g", 0.5, 0, 0.5], ["In", "2c", "1/3", "2/3", 0]], "relaxed_in": "r²SCAN", "before_relaxation": {"source": "a guess, made by putting other elements into a known structure and scaling its cell", "space_group": "P6/mmm", "cell": {"a": 5.969, "c": 4.472}, "sites": [["Ca", "1a", 0, 0, 0], ["Au", "3g", 0.5, 0, 0.5], ["In", "2c", "1/3", "2/3", 0]]}}, "notes_on_the_results": {"notes": ["No lower state came from starting with parallel spins."]}, "run_times": {"relaxation_and_ground_state": ["The learned potential PET-MAD, first guess at the structure, which DFT may not use (6 atoms): 14 s on 4 vCPUs (AMD EPYC).", "Our DFT code, r²SCAN single point, 5 runs (6 atoms): from 7 s (80 k-points, spin-polarised) to 11 s (288 k-points, spin-polarised, light settings) on 4 vCPUs (AMD EPYC), summing to 46 s.", "Our DFT code, r²SCAN relaxation (6 atoms, 441 k-points, 4 steps): 13 s on 4 vCPUs (AMD EPYC).", "Our DFT code, r²SCAN relaxation (6 atoms, 891 k-points, 5 steps): 8 s on 16 vCPUs (AMD EPYC).", "Our DFT code, r²SCAN single point with band energies (6 atoms, 441 k-points, bands at 152 k-points): 14 s on 4 vCPUs (AMD EPYC).", "Our DFT code, r²SCAN single point with density of states (6 atoms, 175 k-points, 1,400-point k-mesh for the density of states): 7 s on 4 vCPUs (AMD EPYC).", "Our DFT code, r²SCAN+SOC single point with density of states (6 atoms, 175 k-points, 1,400-point k-mesh for the density of states): 13 s on 16 vCPUs (AMD EPYC).", "Together these used 12 vCPU-minutes."]}}